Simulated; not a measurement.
{"formula": "Sr2RhPt3In4", "space_group": "P-4m2", "property": "relaxed structure and formation energy", "method": {"name": "r²SCAN", "program": "our DFT code", "known_error": "On alloys and other crystals with few anions or none in our tests, it missed measured formation enthalpies by 0.05 eV per atom and volumes by 1.5% on average. Its competing phases and elements may have used any of our builds. Put on one zero, their energies agreed within 0.13 meV per atom in nine of ten, but about one magnetic run in fifty ended in another state."}, "notes": ["A learned potential took the relaxation's first steps, and DFT finished it. No distortion of lower symmetry was looked for, except any that an order of spins or orbitals brings, so the crystal may be unstable against one.", "The values with spin–orbit coupling rest on a further run, with no atom moved. All the others leave it out. In our tests on six compounds, our DFT code and VASP differed by 0.01 eV per atom on average in the coupling's effect on the formation energy.", "The hull is built from a list of measured and predicted phases of these elements, in the same method. Most of those were relaxed by a learned potential and then loosely by DFT, which in a few left the potential's cell as it was.", "In our tests the cohesive energies of 22 transition metals missed by 0.4 eV per atom on average, and a compound carries its elements' errors in proportion.", "The states at the Fermi level are averaged over about 0.1 eV.", "A label such as Pt1 counts that element's sites, in the structure's order.", "The formation energy is relative to fcc Sr (ferromagnetic in r²SCAN, unlike the real metal; the moments lower that metal by about 8 meV per Sr atom), fcc Rh, fcc Pt and tetragonal In.", "Our list of phases has no other structure of this formula, so none was compared."], "values": {"formation_energy_eV_per_atom": -0.747, "energy_above_hull_meV_per_atom": 29, "cohesive_energy_eV_per_atom": 4.31, "band_gap_eV": 0.0, "states_at_fermi_level_per_eV_per_atom": 0.41, "unenhanced_sommerfeld_coefficient_mJ_per_K2_per_mol_of_atoms": 0.96, "density_g_per_cm3": 9.57, "volume_Å3_per_atom": 22.96, "magnetic_order": "none", "formation_energy_with_spin_orbit_eV_per_atom": -0.725, "band_gap_with_spin_orbit_eV": 0.0, "states_at_fermi_level_with_spin_orbit_per_eV_per_atom": 0.41, "dimensions_of_bonding": 3, "is_polar": false, "nearest_neighbours_Å": {"Pt–In": 2.66, "Rh–In": 2.66, "Sr–In": 3.46}, "neighbours": {"Sr": "8 In (4 at 3.46 and 4 at 3.67 Å), 6 Pt (4 at 3.50 and 2 at 3.51 Å) and 2 Rh at 3.51 Å", "Rh": "4 In at 2.66 Å, 4 Pt at 3.21 Å and 4 Sr at 3.51 Å [distorted cuboctahedron]", "Pt1": "4 In at 2.66 Å, 4 Rh at 3.21 Å and 4 Sr at 3.51 Å [distorted cuboctahedron]", "Pt2": "5 In (1 at 2.66 and 4 at 2.73 Å) and 4 Sr at 3.50 Å", "In1 and In2": "4 Pt at 2.73 Å, 4 In at 3.21 Å and 4 Sr at 3.67 Å [distorted cuboctahedron]", "In3": "2 Rh at 2.66 Å, 3 Pt at 2.66 Å and 4 Sr at 3.46 Å"}, "lowest_mixture_of_other_formulas": [{"formula": "Sr2Pt3In4", "space_group": "P-62m", "share_of_atoms": 0.45, "formation_energy_eV_per_atom": -0.817, "structure_is_from": "the Materials Project"}, {"formula": "Sr3Pt4In4", "space_group": "Immm", "share_of_atoms": 0.275, "formation_energy_eV_per_atom": -0.853, "structure_is_from": "Alexandria"}, {"formula": "RhIn", "space_group": "Pm-3m", "share_of_atoms": 0.2, "formation_energy_eV_per_atom": -0.515, "structure_is_from": "the Materials Project"}, {"formula": "SrPt2", "space_group": "Fd-3m", "share_of_atoms": 0.075, "formation_energy_eV_per_atom": -0.946, "structure_is_from": "the Materials Project"}], "energy_above_that_mixture_meV_per_atom": 29}, "structure": {"cell": {"a": 4.544, "c": 11.121}, "sites": [["Sr", "2g", 0, 0.5, 0.2404], ["Rh", "1a", 0, 0, 0], ["Pt", "1b", 0.5, 0.5, 0], ["Pt", "2g", 0, 0.5, 0.6358], ["In", "1c", 0.5, 0.5, 0.5], ["In", "1d", 0, 0, 0.5], ["In", "2g", 0, 0.5, 0.8752]], "relaxed_in": "r²SCAN", "before_relaxation": {"source": "a calculated one from the Alexandria database", "space_group": "P-4m2", "cell": {"a": 4.579, "c": 11.22}, "sites": [["Sr", "2g", 0, 0.5, 0.2386], ["Rh", "1a", 0, 0, 0], ["Pt", "1b", 0.5, 0.5, 0], ["Pt", "2g", 0, 0.5, 0.6364], ["In", "1c", 0.5, 0.5, 0.5], ["In", "1d", 0, 0, 0.5], ["In", "2g", 0, 0.5, 0.8747]]}}, "notes_on_the_results": {"notes": ["No lower state came from starting with parallel spins."]}, "run_times": {"relaxation_and_ground_state": ["The learned potential PET-MAD, first guess at the structure, which DFT may not use (10 atoms): 11 s on 4 vCPUs (AMD EPYC).", "Our DFT code, r²SCAN single point, 5 runs (10 atoms): from 14 s (144 k-points, light settings) to 25 s (144 k-points, spin-polarised, light settings) on 4 vCPUs (AMD EPYC), summing to 1.7 min.", "Our DFT code, r²SCAN relaxation (10 atoms, 192 k-points, 5 steps): 16 s on 16 vCPUs (AMD EPYC).", "Our DFT code, r²SCAN single point with band energies (10 atoms, 196 k-points, bands at 121 k-points): 18 s on 16 vCPUs (AMD EPYC).", "Our DFT code, r²SCAN single point with density of states (10 atoms, 147 k-points, 1,176-point k-mesh for the density of states): 12 s on 16 vCPUs (AMD EPYC).", "Our DFT code, r²SCAN+SOC single point with density of states (10 atoms, 147 k-points, 1,176-point k-mesh for the density of states): 62 s on 16 vCPUs (AMD EPYC).", "Together these used 36 vCPU-minutes."]}}